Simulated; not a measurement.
{"formula": "BaMnF6", "space_group": "R-3m", "property": "effective masses", "method": {"name": "r²SCAN+U without spin–orbit coupling or phonons, as the bare bands' conductivity masses, averaged over each edge's carriers at 300 K", "program": "The DFT code and BoltzTraP2 26.3.1"}, "notes": ["A carrier's mass is the harmonic mean over directions.", "The distance to the next band is the least at one k-point, among the states within 0.1 eV of the edge.", "A density-of-states mass is that of one band with both spins which would hold as many carriers.", "The moments are held in their order, which a real crystal may have lost at 300 K. Another order, even of nearly the same energy, can halve or double a heavy mass.", "These masses can depend strongly on the U, and with the same U two codes differed by a quarter in one of our tests. Real carriers in such a crystal may hop as small polarons, which are left out.", "Coordinates of k are in the reciprocal axes of the conventional cell.", "The remaining notes are on the crystal's structure and ground state.", "In our tests on five chlorides and bromides, the gap in r²SCAN with a U was up to 1.5 eV too narrow. We have tested no fluoride, whose gap may be several eV too narrow.", "r²SCAN+U can choose the wrong magnetic order, or give one to a crystal that really has none."], "caution": "Some of these results are doubtful; see the notes after them.", "values": {"electron_mass_mₑ": 3.7, "electron_masses_by_direction_mₑ": {"in the ab plane": 4.0, "along c": 3.3}, "electron_density_of_states_mass_mₑ": 7.5, "effective_density_of_conduction_states_at_300_K_per_cm3": 5.1e+20, "conduction_bottom_at": "Γ", "distance_to_the_next_conduction_band_of_its_spin_eV": 0.0, "distance_to_the_conduction_bottom_of_the_other_spin_eV": 0.69, "hole_mass_mₑ": 4.8, "hole_masses_by_direction_mₑ": {"in the ab plane": 3.7, "along c": 11}, "hole_density_of_states_mass_mₑ": 6.6, "effective_density_of_valence_states_at_300_K_per_cm3": 4.3e+20, "valence_top_at": "zone-boundary point k = (0.5, 0.5, 0)", "distance_to_the_next_valence_band_of_its_spin_eV": 0.17, "distance_to_the_valence_top_of_the_other_spin_eV": 0.08}, "structure": {"cell": {"a": 7.348, "c": 7.07}, "sites": [["Ba", "3a", 0, 0, 0], ["Mn", "3b", 0, 0, 0.5], ["F", "18h", 0.114, 0.886, 0.6533]], "relaxed_in": "r²SCAN+U (U = 1.7 eV on Mn)", "starting_structure": "a calculated one, made by putting other elements into a structure from the Materials Project or the Crystallography Open Database and relaxing it with the learned potential PET-OMat"}, "ground_state": {"method": "r²SCAN+U", "program": "dft", "energy_above_hull_meV_per_atom": 0, "magnetic_order": "ferromagnetic", "kind_of_order_is_decided_in_this_method": false}, "notes_on_the_results": {"notes": ["Two bands of one spin meet at the conduction bottom.", "HSE06 puts the valence top at Γ, so the holes' masses may differ from these.", "The remaining notes are on the crystal's structure and ground state.", "Learned potentials relaxed some other structures of this formula and put them higher, and DFT didn't calculate them, so one may still be lower.", "The magnetic order is undecided, since the lowest states are too close to rank with confidence.", "The gap depends on the order: in r²SCAN+U and on the same k-points, another state, with opposed spins and no net moment, has a gap that is 0.19 eV wider."], "on_the_method": {"known_error": "We have no test on magnets or on bands as narrow as its electrons' and holes', whose masses depend strongly on the functional and the U, and whose real carriers often hop as small polarons."}}, "run_times": {"this_property": ["r²SCAN+U single point with band energies (8 atoms, 350 k-points, bands at 72 k-points, spin-polarised): 16 s on 4 vCPUs (AMD EPYC).", "r²SCAN+U single point with band energies, 4 runs (8 atoms, 350 k-points, spin-polarised): from 15 s (bands at 286 k-points) to 20 s (bands at 320 k-points) on 16 vCPUs (AMD EPYC), summing to 69 s.", "BoltzTraP2, band interpolation and Boltzmann transport (8 atoms, 7 bands, 583 irreducible k-points): 11 s on 4 vCPUs (AMD EPYC).", "Together these used 20 vCPU-minutes."]}}